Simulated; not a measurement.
{"what": "the O 1s and Hf 4f XPS lines at a defect", "defect": "interstitial H", "place": "1.8 Å into the amorphous HfO₂ from interface 1, amorphous InGaZn₄O₇ under amorphous HfO₂", "stack": "amorphous HfO₂ on amorphous InGaZn₄O₇", "model": "The clean cell has 263 atoms and is 11.0 × 11.0 Å in the plane. It repeats 14 Å of amorphous InGaZn₄O₇ and 12 Å of amorphous HfO₂, with no vacuum. The periodic stack has 14 Å of amorphous InGaZn₄O₇ and 12 Å of amorphous HfO₂, with two abrupt interfaces and no hydrogen. Both glasses were melted and quenched together, with walls to keep their cations from mixing, on the learned potential NEP89, and then annealed on the learned potential PET-MAD, while a restraint kept the layers from polarising along the normal. This one was chosen from 10 that r²SCAN relaxed, by their energies, gaps, built-in fields and odd coordinations. r²SCAN aged it by keeping whichever of 560 local disturbances lowered it, and relaxed its atoms and its period at a fixed area. It is one model of many possible local structures.", "method": "XPS binding energies by ΔSCF in VASP 6.6.1, with plane waves to 420 eV and PAW potentials, in the screened hybrid HSE06, the meta-GGA r²SCAN and the GGA PBEsol, each self-consistent. A binding energy is the total energy with one core electron taken from one atom, less the ground state's, with the atoms held. The valence electrons relax about the hole. The hole is spherical and has no spin, and the other core electrons are frozen, so there are no multiplets, spin–orbit splittings, satellites or widths. The structures were relaxed beforehand in our DFT code's HSE06. The runs have the one k-point (¼, ¼, ¼). The electron leaves the cell, and the hole's periodic images are removed by this study's own solution of Komsa and Pasquarello's model, with the layers' calculated optical permittivities. That leaves a lone hole at its nearest interface, with the thick layer on each side going on for ever, and with any layer of under 8.5 Å between them as it is. No layer has free carriers. The defect has the lowest form that a search found near its site, from starts that were built by rule or proposed by learned potentials. It's named as it was built, and its bonds show what it became. Only a few of the added and near atoms have a hole. Most near ones were picked for a bond to an added atom or for the largest change of their potential in our DFT code, so they aren't typical. Each charge has the spin that a search for lower electronic states found in our DFT code, and keeps it with the hole. Of the charges that stayed at the defect, those given are up to three that HSE06 has lowest as the Fermi level crosses the upper half of the gap of amorphous InGaZn₄O₇, with the one at its top, and the neutral one of a bare O vacancy. None under −4 was tried, and those over +4 only for some impurities and added protons. The defect's own images are removed by that model too, with static permittivities, and its cell is lined up with the clean stack at the far atoms. The PAW files are Ga_d, H, Hf_sv_GW, In_d, O and Zn. VASP's warning from BRMIX comes once, as a charged cell's run starts from neutral atoms' densities, and is harmless there. Where mixing didn't settle, a run went on by direct minimisation, and any error from FEXCP is that first try's.", "known_errors": "Against measurements, this study's HSE06 values (r²SCAN's at metals) were off on average by 0.32 eV (28.4%) in 55 shifts of atoms at interfaces or defects (with the right sign in 50 of the 51 of 0.3 eV or more), 0.33 eV (12.1%) in 16 shifts between layers (with the right sign in 16 of the 16 of 0.3 eV or more) and 0.42 eV (42% of a typical shift of 1 eV) in 38 lines counted from another element's or from a metal's Fermi level. Our marks are 25% with nine right signs in ten for each of the first two groups, and 0.5 eV for the third. By those, the first misses. Without GeO₂'s values, whose miss led us to change Ge's PAW file, the first group was 0.29 eV (26.6%) off, and the first misses. 49 more measured values have no calculated one. A measured peak's assignment to a bonding is itself often inferred, and some were measured on another shell, as Ga's and Ge's 3d. Of the shifts in the first two groups, O's 12 were 0.50 eV (32.1%) off. As a test of the frozen core, HSE06's shifts between gas molecules were set against all-electron ΔSCF in PySCF: O 1s was, on average over 15 shifts, 0.02 eV (1%) off; Hf 4f was, on average over 3 shifts, 0.29 eV (21%) too large. In r²SCAN, a cell of twice the area moved six shifts in three clean stacks by up to 0.04 eV (4% of a shift of 1 eV), and a 4 × 4 mesh of k-points by up to 0.01. A shift between two layers includes this model's interface dipole. Its error can only be judged from the band offsets, which have the functional's own error too. Over this study's defects the size checks average 0.02, 0.03 and 0.07 eV at charges 0, ±1 and ±2 (about 9, 3 and 6% of the initial-state changes), though far-reaching forms have none. At ±3 and ±4, where few have one, the correction for the defect's images averages 0.4 eV (25%). No higher charge has one, so those are the least sure. ", "conventions": "A shift is positive where the binding energy is higher, and counts from a layer's mean line in the clean stack: O 1s from that of the amorphous InGaZn₄O₇ and O 1s and Hf 4f from that of the amorphous HfO₂. A mean line is that of the layer's regular inner atoms, with their mean initial state and the mean screening of up to three of them. A shift's initial-state part is that of the core's Kohn–Sham level in the ground state, and its final-state part is the rest, which comes from how the hole is screened. Where both layers have an element, each atom's shift counts from the layer in which it lies. No shift between the two layers is given, since this model's interface dipole is probably far from a real stack's. Each binding energy is calculated as a difference from the same line in a gas, and put on an absolute scale by the measured O 1s at 539.9 eV in H₂O (as given in Huang, J. Chem. Theory Comput., 20, 7990, 2024). A shift uses no measured value. The valence edge of amorphous InGaZn₄O₇ is its bulk's, at the layer's middle in the clean stack, in each functional's own bands, and a crystal's includes spin–orbit coupling. Its distance from this cell's last filled level is our DFT code's, with r²SCAN's for PBEsol. A measurement from the Fermi level is higher by that level's height over the edge. An IAO charge is an atom's charge in our DFT code's intrinsic atomic orbitals, in HSE06, without the hole. Atoms keep their numbers in the clean stack. A depth counts from the plane that divides two layers, which an interface's own atoms can lie on either side of. Interface 1 is amorphous InGaZn₄O₇ under amorphous HfO₂. Interface 2 is amorphous InGaZn₄O₇ over amorphous HfO₂. Added atoms follow the last. A change is an atom's binding energy with the defect, less its own in the clean stack. Places in Å count from the defect's centre, with z across the layers. A size check is what a cell of twice the area, relaxed again, would add to a line's initial-state part, going by the potential at that atom in our DFT code's HSE06. The values don't include it.", "mean_lines_of_the_clean_stack": [{"line": "O 1s", "layer": "amorphous InGaZn₄O₇", "inner_atoms": 44, "of_which_a_hole_counts_in_the_mean": 3, "shift_eV": "the zero", "O 1s binding energy from the valence edge of amorphous InGaZn₄O₇, eV": {"HSE06": 527.89, "r²SCAN": 528.72, "PBEsol": 529.04}, "standard_deviation_of_their_initial_state_shifts_in_PBEsol_eV": 0.29, "slope_of_the_layer's_initial_state_shifts_along_z_in_PBEsol_eV_per_nm": -0.12, "part of the line that is screening by the other layers, in the continuum model, eV": -0.01}, {"line": "Hf 4f", "layer": "amorphous HfO₂", "inner_atoms": 21, "of_which_a_hole_counts_in_the_mean": 3, "shift_eV": "the zero", "Hf 4f binding energy on a scale that puts the mean O 1s line of the amorphous HfO₂ at 531 eV, less that of gaseous HfF₄ from the vacuum, eV": {"HSE06": -7.97, "r²SCAN": -7.9, "PBEsol": -8.04}, "standard_deviation_of_their_initial_state_shifts_in_PBEsol_eV": 0.26, "slope_of_the_layer's_initial_state_shifts_along_z_in_PBEsol_eV_per_nm": 0.15, "part of the line that is screening by the other layers, in the continuum model, eV": 0.01}, {"line": "O 1s", "layer": "amorphous HfO₂", "inner_atoms": 39, "of_which_a_hole_counts_in_the_mean": 3, "shift_eV": "the zero", "standard_deviation_of_their_initial_state_shifts_in_PBEsol_eV": 0.27, "slope_of_the_layer's_initial_state_shifts_along_z_in_PBEsol_eV_per_nm": 0.15, "part of the line that is screening by the other layers, in the continuum model, eV": 0.01}], "the_same_atoms_in_the_clean_stack": [{"atom": "O234", "place": "2.6 Å into the amorphous HfO₂ from interface 1", "bonds_angstrom": {"Hf176": 2.008, "Hf170": 2.244, "Hf169": 2.259, "Hf150": 2.796}, "iao_charge": -0.8, "O 1s shift, eV": {"HSE06": -0.28, "r²SCAN": -0.28, "PBEsol": -0.25}, "parts_of_PBEsol's_shift_eV": {"initial_state": -0.13, "final_state": -0.12}}, {"atom": "Hf176", "place": "3.8 Å into the amorphous HfO₂ from interface 1", "bonds_angstrom": {"O234": 2.008, "O199": 2.043, "O96": 2.076, "O125": 2.116, "O185": 2.174, "O80": 2.273}, "iao_charge": 1.56, "Hf 4f shift, eV": {"HSE06": 0.03, "r²SCAN": 0.02, "PBEsol": 0.03}, "parts_of_PBEsol's_shift_eV": {"initial_state": 0.03, "final_state": 0.0}}], "with_the_defect": [{"charge": "+1", "net_spin_moment_mu_B": 0, "Fermi levels at which our DFT code's HSE06 has it lowest of the charges that stayed at the defect, in eV over the valence edge of amorphous InGaZn₄O₇ where that layer comes nearest, in a gap of 2.47 eV": [0.0, 2.47], "place": "1.8 Å into the amorphous HfO₂ from interface 1", "new_bonds_angstrom": {"O234–H264": 0.99}, "atoms_with_a_hole": [{"atom": "O234", "which": "bonded to the added H", "place": "2.6 Å into the amorphous HfO₂ from interface 1", "bonds_angstrom": {"H264": 0.989, "Hf176": 2.142, "Hf170": 2.387, "Hf169": 2.398}, "iao_charge": -0.77, "O 1s shift, eV": {"HSE06": 1.86, "r²SCAN": 1.84, "PBEsol": 1.67}, "parts_of_PBEsol's_shift_eV": {"initial_state": 1.15, "final_state": 0.52}, "change_eV": {"HSE06": 2.14, "r²SCAN": 2.11, "PBEsol": 1.93}, "parts_of_PBEsol's_change_eV": {"initial_state": 1.28, "final_state": 0.65}, "size_check_eV": 0.0}, {"atom": "Hf176", "which": "2.7 Å from the defect's centre", "place": "3.9 Å into the amorphous HfO₂ from interface 1", "bonds_angstrom": {"O199": 2.012, "O125": 2.059, "O96": 2.071, "O234": 2.142, "O185": 2.188, "O80": 2.295, "O82": 2.714}, "iao_charge": 1.6, "Hf 4f shift, eV": {"HSE06": 0.59, "r²SCAN": 0.55, "PBEsol": 0.51}, "parts_of_PBEsol's_shift_eV": {"initial_state": 0.54, "final_state": -0.03}, "change_eV": {"HSE06": 0.56, "r²SCAN": 0.53, "PBEsol": 0.48}, "parts_of_PBEsol's_change_eV": {"initial_state": 0.5, "final_state": -0.02}, "size_check_eV": 0.02}], "near_atoms_angstrom": {"H264": [0.0, 0.0, 0.0], "O234": [0.63, 0.25, 0.72], "O191": [-1.41, -0.51, -0.73], "O241": [-0.12, 1.91, -1.43], "Hf150": [-1.35, -1.79, 0.93], "O245": [0.4, -2.56, -0.17], "Hf169": [1.93, 1.64, -0.75], "O80": [-1.7, -0.11, 2.03], "Hf176": [-0.27, 1.68, 2.03], "Hf167": [-2.1, 1.43, -0.82], "O225": [2.58, -0.38, -0.61], "Hf170": [1.93, -1.71, 1.13], "O239": [0.2, -2.08, 2.26], "Zn29": [-1.17, -1.19, -2.59], "O185": [1.23, 2.74, 0.84], "Zn46": [1.84, -1.18, -2.28], "O199": [-1.79, 2.48, 0.99]}, "PBEsol's initial-state changes of the near atoms' lines, with no hole, eV": {"O234 1s": 1.28, "O191 1s": 0.41, "O241 1s": 0.06, "Hf150 4f": 0.18, "O245 1s": 0.15, "Hf169 4f": 0.21, "O80 1s": 0.15, "Hf176 4f": 0.5, "Hf167 4f": 0.21, "O225 1s": 0.15, "Hf170 4f": 0.06, "O239 1s": 0.17, "Zn29 2p": 0.14, "O185 1s": 0.21, "Zn46 2p": 0.17, "O199 1s": 0.25}}], "agreement_of_the_functionals_on_the_changes": {"margin": 0.1, "all methods": {"on_each_atom's_sign": {"agree": 2, "disagree": 0}, "on_each_pair's_order": {"agree": 1, "disagree": 0}}, "r²SCAN against HSE06": {"on_each_atom's_sign": {"agree": 2, "disagree": 0}, "on_each_pair's_order": {"agree": 1, "disagree": 0}, "mean_difference": -0.03, "mean_absolute_difference_as_percent_of_the_mean_size": 2.2, "mean_absolute_difference_in_changes_between_atoms_as_percent_of_their_mean_size": 0.0}, "PBEsol against HSE06": {"on_each_atom's_sign": {"agree": 2, "disagree": 0}, "on_each_pair's_order": {"agree": 1, "disagree": 0}, "mean_difference": -0.145, "mean_absolute_difference_as_percent_of_the_mean_size": 10.7, "mean_absolute_difference_in_changes_between_atoms_as_percent_of_their_mean_size": 8.2}}, "median minutes for one hole on 32 CPUs, with each functional starting from the last one's orbitals": {"PBEsol": 7.7, "r²SCAN": 7.3, "HSE06": 69.5}, "run_times": ["single points of the ground state in VASP, in PBEsol, then r²SCAN, then HSE06, 2 runs (263 to 264 atoms): 6,777 to 7,628 s each on 32 vCPUs (AMD EPYC, Intel Xeon).", "single points with a core hole in VASP, in PBEsol, then r²SCAN, then HSE06, 13 runs (263 to 264 atoms): 3,992 to 7,857 s each on 32 vCPUs (AMD EPYC, Intel Xeon)."]}